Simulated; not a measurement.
{"formula": "Ba4HfTi3O12", "space_group": "I4mm", "property": "elastic stiffness", "method": {"name": "r²SCAN, from the stresses under small strains with the atoms relaxed, at 0 K", "program": "dft", "known_error": "In our tests of r²SCAN on semiconductors and insulators without moments, the bulk modulus was typically 6% from the measured one (167 crystals), and the shear modulus 4%, mostly too high (57)."}, "notes": ["The values leave out spin–orbit coupling.", "The remaining notes are on the crystal's structure and ground state.", "The gap in r²SCAN is typically 20 to 30% too narrow, by our tests."], "caution": "Some of these results are doubtful; see the notes after them.", "values": {"bulk_modulus_GPa": null, "shear_modulus_GPa": null, "young_modulus_GPa": null, "poisson_ratio": null, "elastically_stable": null, "elastic_constants_GPa": null, "density_g_per_cm3": 6.64}, "structure": {"cell": {"a": 8.061, "c": 8.185}, "sites": [["Ba", "8c", 0.2493, 0.2493, 0], ["Hf", "2a", 0, 0, 0.2527], ["Ti", "2a", 0, 0, 0.7507], ["Ti", "4b", 0, 0.5, 0.2377], ["O", "2a", 0, 0, 0.0001], ["O", "2a", 0, 0, 0.5129], ["O", "4b", 0, 0.5, 0.0154], ["O", "8d", 0.2496, 0, 0.7557], ["O", "8d", 0.2574, 0, 0.2584]], "relaxed_in": "r²SCAN", "starting_structure": "an ordered model of a disordered alloy, made by putting other elements into a structure from the Materials Project or the Crystallography Open Database and relaxing it with the learned potential PET-OMat"}, "ground_state": {"method": "r²SCAN", "program": "dft", "energy_above_hull_meV_per_atom": 8, "magnetic_order": "none"}, "notes_on_the_results": {"notes": ["A strain of about 1% moves atoms by up to 0.11 Å, which gains up to 3 meV per atom, so the crystal is unstable or nearly so, and there are no reliable elastic constants.", "A linear fit to the stresses all the same gives, in GPa, C₁₁ = 303, C₁₂ = 104, C₁₃ = 95.5, C₃₃ = 206, C₄₄ = 95.7, C₆₆ = 121 (atoms relaxed under strains of about 1%, x along a and y in the plane of a and b). Hill's mean of those gives a bulk modulus of 153 GPa and a shear modulus of 95.3 GPa. These numbers may be far off, and don't count as results."]}, "run_times": {"this_property": ["r²SCAN relaxation in a fixed cell for the elastic constants, 4 runs (20 atoms, 4×4×4 k-mesh): from 22 s (6 steps) to 39 s (7 steps) on 16 vCPUs (AMD EPYC), summing to 1.8 min."]}}